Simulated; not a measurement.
{"series": "Crystals of M2(C6H12NO)2(Me)4 (C6H12NO is CC([O-])=NC(C)(C)C; Me is [CH3-])", "what_changes": "the metal M, or the crystal's form", "about": "These values are gathered from the members' own records, and the series may have further members that aren't given here. A pair of members is compared in the methods that have both. The methods disagree on it if two put it in opposite orders, each by more than any stated margin, and it's otherwise too close to tell if one is within that margin. Signs are counted likewise. A percentage is null where the mean size is within the margin. Agreement between methods doesn't show that they're right.", "quantities": [{"quantity": "the static energy of sublimation, in kJ/mol", "methods_and_checks": ["Plane-wave PAW DFT in VASP 6.6.1, at 520 eV, without spin–orbit coupling. rev-vdW-DF2 relaxed the crystal, with its cell and in its starting symmetry unless a mode at Γ proved clearly unstable, and the free molecule. r²SCAN-D4, r²SCAN+rVV10 and, in all but the dearest crystals, PBE0-D4 are single points on those structures. The compound is taken to stay this crystal and to evaporate whole: melting, other crystal forms, the loss of a ligand and decomposition weren't calculated, so a value doesn't show that it can be sublimed. In a check against measurements, rev-vdW-DF2 met our marks for enthalpies and temperatures, but missed our mark for changes between like compounds. They're mostly halides, carbonyls, cyclopentadienyls and β-diketonates, with no amide or alkoxide. Some vibrations, single points and gases' shapes were redone after its first scores. On 69 measured crystals the enthalpy's mean error was 13% in rev-vdW-DF2, 13% in r²SCAN-D4, 19% in r²SCAN+rVV10 and 11% in PBE0-D4, with biases of +8%, +3%, +17% and +3%. Part of that is the measurements', as two of one compound differ by 13% on average, in the 39 that have several. In rev-vdW-DF2 the change between 92 like pairs was off by 14 kJ/mol (81% of its mean size), with the right sign in 40 of the 53 changes of 10 kJ/mol or more. On 29, the kelvins at which a measured pressure is reached were off by 8%, 12%, 8% and 12%, in that order of methods, and the pressures by a mean 1.0, 1.6, 1.0 and 1.7 powers of ten. For the 16 metal-organics, hypothetical packings included, log10 of the calculated pressure over the measured one averaged +1.2, +1.9, +0.1 and +2.4, and 9 M(acac)3's entropies of sublimation were 12 to 20% too high, which r²SCAN+rVV10's high enthalpies offset. Hypothetical packings were off by 24% in 25 enthalpies and 15% in 6 temperatures, in rev-vdW-DF2. The worst temperature, ZrBr4's, was off by -44%."], "members": [{"member": "Al2(C6H12NO)2(Me)4 in C2/m, COD 4327514", "rev-vdW-DF2": 135.3, "r²SCAN-D4": 122.4, "r²SCAN+rVV10": 140.0, "PBE0-D4": 113.7}, {"member": "Ga2(C6H12NO)2(Me)4 in C2/m, hypothetical, packed as its analogue in COD 4327514", "note": "One k-point may be too few for the crystal's vibrations (its gap is 4.6 eV, and their cell has forces of up to 0.04 eV/Å), so the entropy and its lowest modes are less sure. Free GaC8H18NO (the monomer) has an imaginary mode, of 38i cm⁻¹, so the entropy is less sure.", "rev-vdW-DF2": 123.9, "r²SCAN-D4": 113.8, "r²SCAN+rVV10": 127.2, "PBE0-D4": 111.1}, {"member": "In2(C6H12NO)2(Me)4 in C2/m, hypothetical, packed as its analogue in COD 4327514", "note": "One k-point may be too few for the crystal's vibrations (its gap is 4.4 eV, and their cell has forces of up to 0.04 eV/Å), so the entropy and its lowest modes are less sure.", "rev-vdW-DF2": 123.8, "r²SCAN-D4": 111.3, "r²SCAN+rVV10": 127.6, "PBE0-D4": 109.6}], "agreement": {"margin": 2.0, "all methods": {"on_each_member's_sign": {"agree": 3, "disagree": 0}, "on_each_pair's_order": {"agree": 2, "disagree": 0, "too_close_to_tell": 1}}, "r²SCAN-D4 against rev-vdW-DF2": {"on_each_member's_sign": {"agree": 3, "disagree": 0}, "on_each_pair's_order": {"agree": 2, "disagree": 0, "too_close_to_tell": 1}, "mean_difference": -11.8, "mean_absolute_difference_as_percent_of_the_mean_size": 9.3, "mean_absolute_difference_in_changes_between_members_as_percent_of_their_mean_size": 24.3}, "r²SCAN+rVV10 against rev-vdW-DF2": {"on_each_member's_sign": {"agree": 3, "disagree": 0}, "on_each_pair's_order": {"agree": 2, "disagree": 0, "too_close_to_tell": 1}, "mean_difference": 3.93, "mean_absolute_difference_as_percent_of_the_mean_size": 3.1, "mean_absolute_difference_in_changes_between_members_as_percent_of_their_mean_size": 12.2}, "PBE0-D4 against rev-vdW-DF2": {"on_each_member's_sign": {"agree": 3, "disagree": 0}, "on_each_pair's_order": {"agree": 2, "disagree": 0, "too_close_to_tell": 1}, "mean_difference": -16.2, "mean_absolute_difference_as_percent_of_the_mean_size": 12.7, "mean_absolute_difference_in_changes_between_members_as_percent_of_their_mean_size": 76.5}}}, {"quantity": "the temperature at which the crystal's vapour pressure is 133 Pa, in K", "methods_and_checks": ["Plane-wave PAW DFT in VASP 6.6.1, at 520 eV, without spin–orbit coupling. rev-vdW-DF2 relaxed the crystal, with its cell and in its starting symmetry unless a mode at Γ proved clearly unstable, and the free molecule. r²SCAN-D4, r²SCAN+rVV10 and, in all but the dearest crystals, PBE0-D4 are single points on those structures. The compound is taken to stay this crystal and to evaporate whole: melting, other crystal forms, the loss of a ligand and decomposition weren't calculated, so a value doesn't show that it can be sublimed. Every method shares rev-vdW-DF2's harmonic vibrations. The crystal has no thermal expansion or disorder, which overstates the entropy of sublimation and the pressure. The gas is ideal, with one conformer and any mirror image. Above its melting point the real pressure is the liquid's, which is lower. In a check against measurements, rev-vdW-DF2 met our marks for enthalpies and temperatures, but missed our mark for changes between like compounds. They're mostly halides, carbonyls, cyclopentadienyls and β-diketonates, with no amide or alkoxide. Some vibrations, single points and gases' shapes were redone after its first scores. On 69 measured crystals the enthalpy's mean error was 13% in rev-vdW-DF2, 13% in r²SCAN-D4, 19% in r²SCAN+rVV10 and 11% in PBE0-D4, with biases of +8%, +3%, +17% and +3%. Part of that is the measurements', as two of one compound differ by 13% on average, in the 39 that have several. In rev-vdW-DF2 the change between 92 like pairs was off by 14 kJ/mol (81% of its mean size), with the right sign in 40 of the 53 changes of 10 kJ/mol or more. On 29, the kelvins at which a measured pressure is reached were off by 8%, 12%, 8% and 12%, in that order of methods, and the pressures by a mean 1.0, 1.6, 1.0 and 1.7 powers of ten. For the 16 metal-organics, hypothetical packings included, log10 of the calculated pressure over the measured one averaged +1.2, +1.9, +0.1 and +2.4, and 9 M(acac)3's entropies of sublimation were 12 to 20% too high, which r²SCAN+rVV10's high enthalpies offset. Hypothetical packings were off by 24% in 25 enthalpies and 15% in 6 temperatures, in rev-vdW-DF2. The worst temperature, ZrBr4's, was off by -44%."], "members": [{"member": "Al2(C6H12NO)2(Me)4 in C2/m, COD 4327514", "rev-vdW-DF2": 349.0, "r²SCAN-D4": 333.0, "r²SCAN+rVV10": 370.0, "PBE0-D4": 316.0}, {"member": "Ga2(C6H12NO)2(Me)4 in C2/m, hypothetical, packed as its analogue in COD 4327514", "note": "One k-point may be too few for the crystal's vibrations (its gap is 4.6 eV, and their cell has forces of up to 0.04 eV/Å), so the entropy and its lowest modes are less sure. Free GaC8H18NO (the monomer) has an imaginary mode, of 38i cm⁻¹, so the entropy is less sure.", "rev-vdW-DF2": 292.0, "r²SCAN-D4": 286.0, "r²SCAN+rVV10": 316.0, "PBE0-D4": 282.0}, {"member": "In2(C6H12NO)2(Me)4 in C2/m, hypothetical, packed as its analogue in COD 4327514", "note": "One k-point may be too few for the crystal's vibrations (its gap is 4.4 eV, and their cell has forces of up to 0.04 eV/Å), so the entropy and its lowest modes are less sure.", "rev-vdW-DF2": 350.0, "r²SCAN-D4": 334.0, "r²SCAN+rVV10": 380.0, "PBE0-D4": 327.0}], "agreement": {"margin": 5.0, "all methods": {"on_each_member's_sign": {"agree": 3, "disagree": 0}, "on_each_pair's_order": {"agree": 2, "disagree": 0, "too_close_to_tell": 1}}, "r²SCAN-D4 against rev-vdW-DF2": {"on_each_member's_sign": {"agree": 3, "disagree": 0}, "on_each_pair's_order": {"agree": 2, "disagree": 0, "too_close_to_tell": 1}, "mean_difference": -12.7, "mean_absolute_difference_as_percent_of_the_mean_size": 3.8, "mean_absolute_difference_in_changes_between_members_as_percent_of_their_mean_size": 17.2}, "r²SCAN+rVV10 against rev-vdW-DF2": {"on_each_member's_sign": {"agree": 3, "disagree": 0}, "on_each_pair's_order": {"agree": 2, "disagree": 0, "too_close_to_tell": 1}, "mean_difference": 25.0, "mean_absolute_difference_as_percent_of_the_mean_size": 7.6, "mean_absolute_difference_in_changes_between_members_as_percent_of_their_mean_size": 15.5}, "PBE0-D4 against rev-vdW-DF2": {"on_each_member's_sign": {"agree": 3, "disagree": 0}, "on_each_pair's_order": {"agree": 2, "disagree": 0, "too_close_to_tell": 1}, "mean_difference": -22.0, "mean_absolute_difference_as_percent_of_the_mean_size": 6.7, "mean_absolute_difference_in_changes_between_members_as_percent_of_their_mean_size": 39.7}}}]}